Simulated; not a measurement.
{"material": "amorphous SiO₂/largely crystalline HfO₂ with an oxide layer of 50% Ce and 50% Y", "family": "dipole layers between amorphous silica and largely crystalline hafnia", "design": {"dopant": "Y", "codopant": "Ce", "share": 50}, "added_cations_1e14_per_cm2": {"Ce": 3.63, "Y": 3.63}, "method": "Learned potentials made this structure. NEP89 quenched the two films, and PET-MAD relaxed them, and then, with every mass set to 25 u, melted the middle of the stack at 5000 K, held it at 3200 K for 4.5 ps, cooled it to 1400 K in 9 ps and then to 100 K, and relaxed it. r²SCAN at 500 eV (PAW, Γ point, dipole correction) then relaxed it for up to 12 steps, towards 0.12 eV/Å. Atoms tagged 0 stayed where the potentials put them, and those tagged 2 moved as one body. The undoped stacks' and crystalline oxides' values were calculated beforehand in the DFT code, with the same PAW files. A threshold shift is the vacuum step of a blank, which is the same stack with a layer of HfO₂, less this stack's.", "check_against_measurements": "This method missed its check: for six elements, differences between mean shifts were 0.32 V off, where 0.25 was allowed and predicting no change gives 0.44. That supports a large change's direction, and not its size. The other quantities are unchecked. No measured shift was compared for Ce. Measured with Y alone, in other stacks: −0.14 V for 0.1 nm of its oxide, and −0.22 V for 0.7 nm (Zheng et al., IEEE Transactions on Electron Devices, 2022).", "limits": "There is no silicon channel, gate metal or fixed charge, and the layer was put at the interface by hand. The potentials have no explicit long-range electrostatics. PET-MAD's energies favour large dipoles more than r²SCAN's do, so it probably exaggerates differences between layers. The slab's free faces can set its gap. The melt's height is fixed by an assumed volume for each oxide, which the added thickness mostly repeats.", "note": "This is one small glass. Its step scatters from glass to glass by 0.6 to 1.2 V, depending on the layer, so only the mean of many is a prediction. A state's shares are as the DFT code divides it among the atoms, and another division would give other shares.", "zero_of_the_shifts": "The blank only adds HfO₂ to HfO₂, which should shift nothing, yet its vacuum step lies 0.26 ± 0.05 V from that of the stack with no layer, for an unknown cause. So the zero of these shifts is unsure by about that much, and those from the blank were mostly more negative than the measured ones.", "threshold_shift_of_all_cells_V": {"mean": -0.413, "standard_error": 0.062, "cells": 125, "mean_from_the_stack_with_no_layer": -0.145}, "r2SCAN": {"vacuum_step_hafnia_less_silica_eV": -1.448, "slab_gap_eV": 1.802, "highest_filled_state_shares": {"O": 0.91, "Si": 0.01, "Hf": 0.02, "Ce": 0.06, "Y": 0.01}, "lowest_empty_state_shares": {"O": 0.04, "Si": 0.0, "Hf": 0.0, "Ce": 0.96, "Y": 0.0}, "threshold_shift_V": -0.17, "largest_force_left_eV_per_angstrom": 0.055, "dopants": {"Ce": {"effective_coordination_number": 5.06, "oxygen_bond_angstrom": 2.231, "share_of_its_oxygens_on_Si": 0.47, "share_of_its_oxygens_on_Hf": 0.35}, "Y": {"effective_coordination_number": 5.64, "oxygen_bond_angstrom": 2.298, "share_of_its_oxygens_on_Si": 0.41, "share_of_its_oxygens_on_Hf": 0.53}}, "Si_O_Si_bridges": 41, "oxygens_on_one_Si": 14, "O_O_bonds": 0}, "structure_from_the_learned_potentials": {"cell_angstrom": [10.5, 10.5, 30.0], "elements": "O O O O O O Si Si O Si Si O Si Si O O O Si O O O O O Si O Si O O O O O O Si O O Si Si Si O Si O O O O Si O O O Si O O Si Si Si O Si O O O Si O Si O O O Si O O O Si O O O Hf O Hf O O Hf O O O O O Hf Hf O O O O O O Hf O Hf O O O O Hf O O O O O O Hf Hf Hf Hf O O Hf O O O Hf Hf O O O Hf O O O Hf Hf Hf O Hf O O O Hf Hf O O Hf O O O O O Hf Ce Ce Ce O O O O Y O O Ce Y O O O O Y O Y O O O", "tags": "0100101101011100000011111000011001011101100101010000111000100011111111112112211222121222121121121111222111121211222221222121222221211211121121111111111111111111111111", "positions_angstrom": [[6.141, 8.973, 7.78], [6.606, 3.78, 13.538], [9.391, 1.949, 9.54], [10.166, 5.298, 6.734], [1.187, 8.053, 10.461], [6.963, 2.756, 8.893], [8.315, 3.205, 9.67], [10.233, 2.218, 13.794], [1.742, 6.793, 5.962], [4.674, 8.69, 10.877], [8.683, 5.002, 7.34], [8.57, 0.043, 11.553], [7.361, 2.703, 12.589], [2.207, 1.311, 12.317], [5.403, 3.307, 6.935], [3.148, 7.397, 8.139], [1.824, 9.548, 8.464], [3.17, 6.574, 6.734], [3.683, 3.306, 8.913], [4.172, 9.455, 9.53], [6.017, 9.367, 11.505], [4.859, 4.295, 11.077], [9.295, 7.029, 13.846], [3.53, 3.491, 10.556], [4.746, 7.12, 10.562], [0.199, 6.823, 6.485], [8.494, 9.266, 7.056], [4.538, 7.1, 6.006], [6.724, 8.22, 5.485], [3.227, 2.055, 11.277], [0.915, 2.223, 12.671], [7.877, 6.436, 7.119], [0.592, 8.653, 9.05], [0.764, 5.626, 12.733], [10.077, 9.801, 9.534], [9.015, 0.387, 10.024], [1.802, 8.904, 11.714], [7.112, 10.313, 12.286], [7.638, 0.006, 9.295], [0.386, 6.926, 13.619], [6.486, 1.328, 12.414], [3.407, 5.007, 6.986], [8.854, 4.558, 8.914], [2.371, 4.473, 11.151], [5.357, 8.448, 6.424], [6.822, 5.96, 11.38], [4.016, 9.436, 6.766], [3.039, 0.862, 13.656], [8.147, 7.855, 6.274], [7.968, 3.675, 6.655], [6.979, 1.038, 6.947], [7.304, 10.127, 7.768], [6.691, 9.609, 15.19], [5.534, 5.688, 10.464], [3.381, 4.401, 16.819], [4.506, 4.257, 7.902], [0.11, 7.644, 7.887], [5.345, 5.358, 8.815], [6.149, 3.696, 16.874], [3.329, 9.028, 8.214], [9.567, 7.525, 5.506], [6.842, 2.643, 7.283], [7.848, 3.397, 11.192], [5.148, 9.266, 14.785], [3.434, 8.855, 11.955], [3.152, 1.0, 15.291], [3.224, 6.443, 12.94], [1.08, 6.734, 15.096], [1.508, 8.0, 18.744], [2.328, 5.125, 12.651], [10.252, 9.182, 17.005], [7.441, 9.604, 13.717], [10.381, 3.587, 24.513], [7.022, 9.128, 19.104], [10.343, 7.739, 20.639], [10.379, 10.278, 22.988], [5.13, 9.159, 22.7], [6.84, 5.28, 20.861], [5.152, 6.756, 20.391], [5.129, 6.437, 22.501], [5.13, 3.908, 22.691], [6.877, 3.588, 24.51], [3.505, 5.28, 20.776], [8.629, 9.163, 22.695], [5.229, 1.229, 20.381], [6.879, 5.026, 22.981], [10.382, 6.394, 24.453], [10.377, 1.144, 24.464], [6.854, 2.564, 20.777], [1.628, 9.158, 22.696], [10.421, 5.251, 20.82], [1.362, 0.138, 18.728], [1.628, 7.685, 24.085], [3.381, 0.434, 20.75], [3.455, 4.271, 18.846], [8.63, 3.913, 22.699], [8.618, 7.75, 18.693], [7.647, 2.192, 18.482], [0.21, 2.815, 17.462], [6.106, 1.708, 17.163], [5.137, 1.187, 22.504], [8.629, 6.44, 22.498], [3.376, 8.834, 24.515], [6.83, 10.444, 20.786], [3.778, 7.5, 16.59], [10.311, 0.851, 14.665], [6.776, 3.929, 19.21], [1.629, 2.439, 24.089], [8.657, 6.489, 20.399], [5.129, 7.687, 24.088], [2.755, 10.142, 16.11], [5.348, 6.108, 14.725], [10.382, 5.024, 22.982], [3.38, 6.391, 24.457], [1.634, 6.435, 22.499], [10.378, 8.835, 24.512], [3.379, 10.272, 22.987], [10.358, 9.119, 19.14], [6.879, 6.394, 24.456], [6.88, 8.836, 24.513], [8.63, 1.192, 22.504], [1.477, 1.294, 20.374], [1.631, 3.906, 22.695], [10.149, 2.495, 20.182], [3.381, 3.585, 24.512], [3.38, 5.024, 22.982], [8.628, 7.69, 24.083], [5.131, 2.44, 24.086], [3.382, 1.143, 24.456], [8.523, 1.358, 20.306], [1.625, 1.185, 22.506], [6.966, 7.811, 20.64], [2.018, 2.064, 15.765], [6.88, 10.278, 22.988], [0.026, 4.16, 18.954], [10.341, 10.495, 20.855], [2.147, 2.924, 19.526], [8.63, 2.44, 24.09], [5.428, 7.988, 18.605], [10.349, 3.58, 14.662], [6.884, 1.145, 24.464], [1.726, 5.36, 18.879], [10.346, 5.432, 17.205], [1.709, 6.748, 20.36], [3.525, 7.844, 14.559], [9.365, 7.175, 16.33], [1.318, 4.361, 15.897], [1.55, 10.496, 11.606], [5.286, 5.408, 18.796], [8.667, 10.378, 18.896], [4.559, 1.716, 15.718], [7.282, 5.941, 13.522], [1.122, 8.306, 13.067], [7.167, 8.478, 16.285], [0.372, 0.783, 16.666], [4.777, 3.917, 14.968], [5.488, 0.172, 18.557], [7.816, 5.955, 15.86], [3.463, 7.85, 20.361], [7.028, 0.532, 15.907], [3.352, 8.999, 18.163], [8.563, 4.885, 19.041], [5.87, 6.569, 16.811], [4.893, 2.734, 19.061], [2.769, 4.147, 13.908], [8.748, 2.249, 13.227]]}, "structure_after_r2SCAN": {"cell_angstrom": [10.5, 10.5, 30.0], "elements": "O O O O O O Si Si O Si Si O Si Si O O O Si O O O O O Si O Si O O O O O O Si O O Si Si Si O Si O O O O Si O O O Si O O Si Si Si O Si O O O Si O Si O O O Si O O O Si O O O Hf O Hf O O Hf O O O O O Hf Hf O O O O O O Hf O Hf O O O O Hf O O O O O O Hf Hf Hf Hf O O Hf O O O Hf Hf O O O Hf O O O Hf Hf Hf O Hf O O O Hf Hf O O Hf O O O O O Hf Ce Ce Ce O O O O Y O O Ce Y O O O O Y O Y O O O", "tags": "0100101101011100000011111000011001011101100101010000111000100011111111112112211222121222121121121111222111121211222221222121222221211211121121111111111111111111111111", "positions_angstrom": [[6.141, 8.973, 7.78], [6.578, 3.79, 13.453], [9.391, 1.949, 9.54], [10.166, 5.298, 6.734], [1.215, 8.023, 10.428], [6.963, 2.756, 8.893], [8.32, 3.204, 9.66], [10.211, 2.204, 13.616], [1.742, 6.793, 5.962], [4.68, 8.696, 10.864], [8.683, 5.002, 7.34], [8.573, 0.022, 11.544], [7.323, 2.682, 12.542], [2.155, 1.333, 12.177], [5.403, 3.307, 6.935], [3.148, 7.397, 8.139], [1.824, 9.548, 8.464], [3.17, 6.574, 6.734], [3.683, 3.306, 8.913], [4.172, 9.455, 9.53], [6.03, 9.336, 11.491], [4.798, 4.344, 11.093], [9.242, 7.107, 13.675], [3.498, 3.526, 10.518], [4.732, 7.128, 10.563], [0.199, 6.823, 6.485], [8.494, 9.266, 7.056], [4.538, 7.1, 6.006], [6.724, 8.22, 5.485], [3.228, 2.092, 11.225], [0.838, 2.241, 12.439], [7.877, 6.436, 7.119], [0.592, 8.653, 9.05], [0.662, 5.702, 12.532], [10.077, 9.801, 9.534], [9.018, 0.387, 10.019], [1.805, 8.937, 11.639], [7.113, 10.299, 12.264], [7.638, 0.006, 9.295], [0.326, 6.987, 13.455], [6.451, 1.304, 12.358], [3.407, 5.007, 6.986], [8.854, 4.558, 8.914], [2.29, 4.504, 10.99], [5.357, 8.448, 6.424], [6.849, 5.956, 11.27], [4.016, 9.436, 6.766], [2.95, 0.862, 13.521], [8.147, 7.855, 6.274], [7.968, 3.675, 6.655], [6.979, 1.038, 6.947], [7.304, 10.127, 7.768], [6.645, 9.692, 15.142], [5.514, 5.699, 10.438], [3.343, 4.465, 16.574], [4.506, 4.257, 7.902], [0.11, 7.644, 7.887], [5.345, 5.358, 8.815], [6.095, 3.833, 16.614], [3.329, 9.028, 8.214], [9.567, 7.525, 5.506], [6.842, 2.643, 7.283], [7.845, 3.396, 11.176], [5.124, 9.284, 14.759], [3.432, 8.896, 11.933], [3.104, 1.054, 15.14], [3.104, 6.493, 12.764], [1.024, 6.758, 14.92], [1.376, 7.967, 18.454], [2.217, 5.178, 12.47], [10.201, 9.257, 16.755], [7.431, 9.566, 13.693], [10.309, 3.629, 24.229], [6.958, 9.185, 18.676], [10.275, 7.785, 20.421], [10.307, 10.319, 22.704], [5.058, 9.201, 22.416], [6.755, 5.344, 20.605], [5.068, 6.84, 20.125], [5.057, 6.479, 22.217], [5.058, 3.95, 22.407], [6.806, 3.63, 24.226], [3.42, 5.321, 20.493], [8.557, 9.204, 22.411], [5.172, 1.254, 20.093], [6.808, 5.068, 22.697], [10.31, 6.435, 24.169], [10.305, 1.186, 24.18], [6.786, 2.605, 20.518], [1.557, 9.2, 22.412], [10.347, 5.291, 20.542], [1.32, 0.128, 18.486], [1.557, 7.727, 23.801], [3.337, 0.413, 20.474], [3.401, 4.3, 18.6], [8.558, 3.954, 22.415], [8.631, 7.804, 18.425], [7.641, 2.302, 18.228], [0.186, 2.897, 17.243], [6.072, 1.85, 16.928], [5.065, 1.228, 22.22], [8.558, 6.482, 22.214], [3.305, 8.875, 24.231], [6.765, 10.488, 20.475], [3.611, 7.48, 16.398], [10.398, 0.818, 14.437], [6.698, 4.0, 18.991], [1.558, 2.48, 23.805], [8.568, 6.581, 20.136], [5.057, 7.728, 23.804], [2.711, 10.203, 15.956], [5.239, 6.176, 14.499], [10.31, 5.066, 22.698], [3.308, 6.433, 24.173], [1.562, 6.477, 22.215], [10.306, 8.877, 24.228], [3.308, 10.314, 22.703], [10.291, 9.158, 18.922], [6.807, 6.436, 24.172], [6.808, 8.878, 24.229], [8.559, 1.234, 22.22], [1.435, 1.317, 20.113], [1.56, 3.947, 22.411], [10.116, 2.519, 19.897], [3.309, 3.627, 24.228], [3.309, 5.065, 22.698], [8.557, 7.732, 23.799], [5.059, 2.482, 23.802], [3.31, 1.185, 24.172], [8.458, 1.398, 20.024], [1.554, 1.227, 22.222], [6.907, 7.867, 20.274], [1.991, 2.136, 15.612], [6.808, 10.32, 22.704], [-0.139, 4.225, 18.691], [10.264, 10.531, 20.584], [2.24, 2.862, 19.291], [8.558, 2.481, 23.806], [5.283, 8.066, 18.369], [10.325, 3.574, 14.465], [6.812, 1.187, 24.18], [1.623, 5.307, 18.594], [10.22, 5.481, 16.951], [1.609, 6.737, 20.075], [3.451, 7.879, 14.39], [9.347, 7.268, 16.151], [1.266, 4.41, 15.718], [1.552, 10.513, 11.437], [5.21, 5.475, 18.556], [8.626, 10.439, 18.601], [4.52, 1.777, 15.504], [7.261, 5.965, 13.392], [1.08, 8.39, 12.987], [7.086, 8.693, 16.392], [0.326, 0.842, 16.469], [4.689, 3.98, 14.741], [5.478, 0.263, 18.246], [7.679, 6.172, 15.644], [3.335, 7.872, 20.098], [7.017, 0.672, 15.686], [3.218, 9.038, 17.956], [8.454, 4.994, 18.778], [5.737, 6.61, 16.606], [4.881, 2.784, 18.762], [2.664, 4.193, 13.708], [8.682, 2.173, 13.193]]}, "run_times": ["melt and quench of 2 cells with the learned potential PET-MAD, 64 runs (166 atoms): 2,122 to 6,489 s each on 4 vCPUs (AMD EPYC, Intel Xeon).", "r²SCAN relaxation, 128 runs (166 atoms): 437 to 18,633 s each on 16 vCPUs (AMD EPYC, Intel Xeon).", "HSE06 single point, 4 runs (166 atoms): 492 to 839 s each on 16 vCPUs (AMD EPYC)."]}